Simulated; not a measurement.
{"material": "amorphous Hf₀.₇Ta₀.₃O₂.₁₅ on Si", "family": "amorphous insulators on silicon, germanium and other cubic channels", "design": {"channel": "Si", "host": "Hf", "guest": "Ta", "share": 0.3, "nitrogen": 0}, "what": "one periodic stack of amorphous Hf₀.₇Ta₀.₃O₂.₁₅ and Si(001), with two interfaces", "formula": "Hf24Ta10O89Si88", "method": "A stack is periodic, with two abrupt interfaces on Si(001), and has no native oxide, interlayer, hydrogen or fixed charge. The insulator has just enough extra anions to take the electrons of the faces' cut bonds. The insulator was melted and quenched between the faces by the learned potential PET-MAD, with every mass set to 25 u, under restraints that keep the channel whole, its back bonds free of anions, the anions apart and the film unpolarised. Then r²SCAN relaxed it for up to about eight steps at one k-point, with the channel's inner planes held, and lined up the two sides by the potentials at their atoms. The insulator's edges are medians over 6 cells of the glass alone, which PET-MAD quenched and r²SCAN relaxed. They are from PBE0 with 1/ε∞ of exact exchange, in one snapshot of PET-MAD's zero-point and 300 K vibrations. The channel's edges are HSE06's at r²SCAN's lattice, with the valence edge raised as spin–orbit coupling raises r²SCAN's. The code is our DFT code, but for the channel's lattice and spin–orbit shift and the glass's ε∞, which are VASP's.", "check_against_measurements": {"summary": "This method failed its check, against internal photoemission from one group on 12 channels and photoemission from seven groups on silicon. Between channels, a change in the insulator's conduction edge over the channel's valence edge was 0.68 eV off (root mean square), where 0.5 was allowed and predicting no change gives 0.70. A change of insulator was 0.69 eV off for electrons, against 0.64, and 0.87 for holes, against 0.92. Without silica, both were about twice as far off as predicting no change. Against internal photoemission, the conduction edges of insulators other than silica lay 0.5 eV too low on silicon, on average, and 0.5 eV too high on germanium. Barriers for holes were 0.7 eV too high on average, and Al₂O₃'s and HfO₂'s on silicon 0.9 to 2.3 eV too high. Nine of the alloy channels weren't compared, SiGe among them. The channel's gap, which the barrier for electrons subtracts, is unchecked, as are the density, the permittivity and the bonds.", "properties": {}}, "caveats": ["The potential feels no long-range field, and it sets where the ions near the interface end up, and so the interface's dipole. Melting eight pairs again in r²SCAN moved their mean barriers by up to 0.7 eV, and the standard errors leave that out.", "A stack has a gap if r²SCAN gives it over 0.3 eV at its one k-point. The others are averaged in, and the mean is unsound if they are the majority.", "By our own rule, a cell is partly crystallised if its cations' strongest Bragg peak is over half a perfect crystal's. Glassy ones have 0.15 to 0.4 of it, and some lie between.", "The hybrid's gaps of these glasses can miss those of real films by about 2 eV either way. Silica's is 9.9 eV against a measured 8.9 (Afanas'ev and Stesmans, 2000)."], "against_photoemission": "This very pair wasn't compared. In the check's HfO₂ on Si, the insulator's conduction edge over the channel's valence edge is 0.65 eV below the median of 3 series of measurements (whose values span 0.1 eV), and the barrier for holes is 1.12 eV above the median of 6 series of measurements (whose values span 0.6 eV). In the check's Hf₀.₇Si₀.₃O₂ on Si, the insulator's conduction edge over the channel's valence edge is 0.37 eV below the median of 2 series of measurements (whose values span 0.5 eV), and the barrier for holes is 1.20 eV above the median of 2 series of measurements (whose values span 0.6 eV). In the check's Hf₀.₉Si₀.₁O₂ on Si, the insulator's conduction edge over the channel's valence edge is 0.25 eV below one group's measured value, and the barrier for holes is 0.63 eV above one group's measured value. This design may miss by another amount.", "this_stack": {"electron_barrier_ev": 1.262, "hole_barrier_ev": 3.38, "r2scan_gap_at_one_k_point_ev": 1.213}, "mean_of_all_stacks": {"electron_barrier_ev": 1.02, "hole_barrier_ev": 3.621, "percent_with_a_gap": 100.0}, "partly_crystallised": false, "strongest_bragg_peak_of_the_cations": 0.266, "mean_atom_of_the_channel_faces": {"bonds_to_insulator_anions": 2.0, "bonds_to_insulator_cations": 0.0, "bonds_along_the_face": 0.0, "share_with_under_four_bonds": 0.0}, "largest_force_left_ev_angstrom": 0.109, "quench_ps": 13.8, "structure_from_learned_potential": {"lattice_angstrom": [[10.88, 0.0, 0.0], [0.0, 10.88, 0.0], [0.0, 0.0, 30.49]], "sites_fractional": [["Si", 0.971, 0.9887, 0.4452], ["Si", 0.268, 0.2699, 0.4508], ["Si", 0.9866, 0.4758, 0.439], ["Si", 0.2882, 0.7825, 0.4545], ["Si", 0.5119, 0.9777, 0.4477], ["Si", 0.7788, 0.2745, 0.4488], ["Si", 0.4683, 0.4839, 0.4479], ["Si", 0.7684, 0.7743, 0.4473], ["Si", 0.1313, 0.3663, 0.3993], ["Si", 0.3853, 0.1252, 0.4079], ["Si", 0.1305, 0.8781, 0.4086], ["Si", 0.3685, 0.6293, 0.4037], ["Si", 0.6237, 0.3784, 0.4066], ["Si", 0.8707, 0.129, 0.3994], ["Si", 0.6281, 0.8667, 0.398], ["Si", 0.8791, 0.6319, 0.4028], ["Si", 0.001, 0.2476, 0.3555], ["Si", 0.2527, 0.0044, 0.3609], ["Si", 0.0077, 0.7548, 0.359], ["Si", 0.2488, 0.503, 0.3571], ["Si", 0.5031, 0.2505, 0.3596], ["Si", 0.7482, 0.0005, 0.3557], ["Si", 0.4971, 0.7443, 0.3564], ["Si", 0.7484, 0.5035, 0.3593], ["Si", 0.125, 0.125, 0.3122], ["Si", 0.375, 0.375, 0.3122], ["Si", 0.125, 0.625, 0.3122], ["Si", 0.375, 0.875, 0.3122], ["Si", 0.625, 0.125, 0.3122], ["Si", 0.875, 0.375, 0.3122], ["Si", 0.625, 0.625, 0.3122], ["Si", 0.875, 0.875, 0.3122], ["Si", 0.0, 0.0, 0.2676], ["Si", 0.25, 0.25, 0.2676], ["Si", 0.0, 0.5, 0.2676], ["Si", 0.25, 0.75, 0.2676], ["Si", 0.5, 0.0, 0.2676], ["Si", 0.75, 0.25, 0.2676], ["Si", 0.5, 0.5, 0.2676], ["Si", 0.75, 0.75, 0.2676], ["Si", 0.125, 0.375, 0.223], ["Si", 0.375, 0.125, 0.223], ["Si", 0.125, 0.875, 0.223], ["Si", 0.375, 0.625, 0.223], ["Si", 0.625, 0.375, 0.223], ["Si", 0.875, 0.125, 0.223], ["Si", 0.625, 0.875, 0.223], ["Si", 0.875, 0.625, 0.223], ["Si", 0.0, 0.25, 0.1784], ["Si", 0.25, 0.0, 0.1784], ["Si", 0.0, 0.75, 0.1784], ["Si", 0.25, 0.5, 0.1784], ["Si", 0.5, 0.25, 0.1784], ["Si", 0.75, 0.0, 0.1784], ["Si", 0.5, 0.75, 0.1784], ["Si", 0.75, 0.5, 0.1784], ["Si", 0.125, 0.125, 0.1338], ["Si", 0.375, 0.375, 0.1338], ["Si", 0.125, 0.625, 0.1338], ["Si", 0.375, 0.875, 0.1338], ["Si", 0.625, 0.125, 0.1338], ["Si", 0.875, 0.375, 0.1338], ["Si", 0.625, 0.625, 0.1338], ["Si", 0.875, 0.875, 0.1338], ["Si", 0.9983, 0.0018, 0.0908], ["Si", 0.2491, 0.2491, 0.0904], ["Si", 0.9959, 0.5034, 0.0881], ["Si", 0.2517, 0.7483, 0.0877], ["Si", 0.5032, 0.9961, 0.0869], ["Si", 0.7487, 0.2516, 0.0875], ["Si", 0.5018, 0.5009, 0.0882], ["Si", 0.7434, 0.7543, 0.0881], ["Si", 0.1225, 0.3731, 0.0463], ["Si", 0.3724, 0.1218, 0.0457], ["Si", 0.1221, 0.8786, 0.0467], ["Si", 0.379, 0.6246, 0.0416], ["Si", 0.6303, 0.3817, 0.0415], ["Si", 0.873, 0.1205, 0.0446], ["Si", 0.6237, 0.8736, 0.0374], ["Si", 0.8642, 0.6273, 0.044], ["Si", 0.0224, 0.223, 0.0036], ["Si", 0.2283, 0.017, 0.0008], ["Si", 0.9718, 0.7778, 0.0052], ["Si", 0.2677, 0.4732, 0.0024], ["Si", 0.4747, 0.2722, 0.0051], ["Si", 0.7734, 0.9859, 0.9943], ["Si", 0.5202, 0.7221, 0.9917], ["Si", 0.7384, 0.5209, 0.9915], ["O", 0.6956, 0.8094, 0.8757], ["O", 0.6658, 0.7363, 0.715], ["O", 0.0127, 0.328, 0.5603], ["Ta", 0.5577, 0.6706, 0.8457], ["Hf", 0.3971, 0.0978, 0.7395], ["Ta", 0.706, 0.1203, 0.6957], ["O", 0.5802, 0.5121, 0.5746], ["O", 0.9174, 0.3198, 0.7412], ["Hf", 0.3429, 0.2811, 0.837], ["O", 0.253, 0.7425, 0.5042], ["O", 0.7291, 0.0769, 0.8327], ["O", 0.6263, 0.7851, 0.7985], ["Hf", 0.8927, 0.2412, 0.6091], ["Hf", 0.0972, 0.0666, 0.8511], ["O", 0.2209, 0.1863, 0.8696], ["O", 0.3428, 0.0174, 0.682], ["O", 0.8826, 0.3815, 0.4594], ["Ta", 0.0836, 0.998, 0.734], ["O", 0.1853, 0.4078, 0.6643], ["O", 0.9454, 0.6863, 0.8959], ["O", 0.1285, 0.1241, 0.9905], ["O", 0.2769, 0.4444, 0.8325], ["O", 0.4626, 0.9836, 0.7891], ["O", 0.873, 0.7529, 0.8087], ["Hf", 0.1069, 0.1325, 0.542], ["O", 0.8541, 0.8959, 0.4648], ["O", 0.5169, 0.3691, 0.7953], ["Hf", 0.3284, 0.8536, 0.9066], ["Hf", 0.5137, 0.3629, 0.7231], ["Hf", 0.9055, 0.3433, 0.9062], ["O", 0.4249, 0.6438, 0.8089], ["O", 0.984, 0.0617, 0.4913], ["O", 0.0512, 0.7, 0.9699], ["O", 0.4519, 0.7719, 0.9478], ["O", 0.5117, 0.5606, 0.4902], ["O", 0.8952, 0.6035, 0.7256], ["Hf", 0.0065, 0.7438, 0.6952], ["Ta", 0.0384, 0.4894, 0.5428], ["Hf", 0.5988, 0.9503, 0.8314], ["O", 0.7275, 0.0596, 0.9494], ["O", 0.5267, 0.209, 0.9597], ["O", 0.1786, 0.5343, 0.5714], ["Hf", 0.3305, 0.8275, 0.7971], ["O", 0.6875, 0.566, 0.8193], ["Hf", 0.7522, 0.6672, 0.7657], ["O", 0.2212, 0.7081, 0.8965], ["O", 0.4832, 0.7973, 0.5539], ["O", 0.3917, 0.7794, 0.731], ["O", 0.1981, 0.2251, 0.4947], ["O", 0.7526, 0.5173, 0.6452], ["O", 0.1976, 0.7071, 0.7895], ["O", 0.0124, 0.6075, 0.6418], ["O", 0.9081, 0.5866, 0.5601], ["Ta", 0.6174, 0.1565, 0.9125], ["O", 0.9681, 0.9459, 0.8737], ["O", 0.6884, 0.9969, 0.5706], ["O", 0.1946, 0.6799, 0.6918], ["Hf", 0.5924, 0.6618, 0.5356], ["O", 0.485, 0.2696, 0.6085], ["O", 0.6882, 0.7426, 0.5905], ["O", 0.1206, 0.9039, 0.681], ["O", 0.3999, 0.8841, 0.4646], ["O", 0.6635, 0.503, 0.7358], ["O", 0.4721, 0.7631, 0.651], ["O", 0.3919, 0.2462, 0.6915], ["Hf", 0.779, 0.0441, 0.5181], ["O", 0.0326, 0.4668, 0.892], ["Ta", 0.6247, 0.3921, 0.8419], ["Hf", 0.8141, 0.4395, 0.7031], ["O", 0.8393, 0.1306, 0.6572], ["O", 0.3157, 0.2129, 0.7786], ["O", 0.107, 0.1596, 0.7068], ["O", 0.2687, 0.9619, 0.9536], ["O", 0.3717, 0.371, 0.9887], ["O", 0.968, 0.2609, 0.9564], ["Ta", 0.8697, 0.8072, 0.8651], ["Ta", 0.0983, 0.6083, 0.9198], ["O", 0.9541, 0.208, 0.859], ["O", 0.9509, 0.3589, 0.6605], ["O", 0.4527, 0.8222, 0.8565], ["O", 0.1398, 0.4305, 0.7505], ["O", 0.6746, 0.3051, 0.6832], ["O", 0.2486, 0.7551, 0.6123], ["Hf", 0.3561, 0.149, 0.6305], ["O", 0.9718, 0.8717, 0.743], ["O", 0.5297, 0.0259, 0.8883], ["O", 0.7206, 0.2957, 0.8944], ["O", 0.6288, 0.6216, 0.9789], ["O", 0.1899, 0.9748, 0.5425], ["O", 0.2026, 0.1737, 0.5992], ["O", 0.3683, 0.3784, 0.4629], ["O", 0.5097, 0.2653, 0.87], ["Hf", 0.5143, 0.653, 0.7019], ["O", 0.7388, 0.3111, 0.5928], ["O", 0.8792, 0.7955, 0.6546], ["O", 0.0279, 0.086, 0.79], ["O", 0.801, 0.0832, 0.7446], ["O", 0.616, 0.0007, 0.6651], ["O", 0.4064, 0.9807, 0.6004], ["Hf", 0.579, 0.8979, 0.6081], ["O", 0.4023, 0.5146, 0.7348], ["Ta", 0.0785, 0.3303, 0.7062], ["Hf", 0.8335, 0.6581, 0.6165], ["Hf", 0.3011, 0.8427, 0.5577], ["O", 0.7532, 0.2119, 0.4962], ["O", 0.9254, 0.1055, 0.5668], ["Hf", 0.3042, 0.8349, 0.6732], ["O", 0.6157, 0.0076, 0.4842], ["O", 0.0615, 0.5227, 0.4833], ["O", 0.2037, 0.514, 0.9567], ["O", 0.8768, 0.8785, 0.9815], ["O", 0.2365, 0.9291, 0.8506], ["O", 0.5685, 0.1722, 0.7388], ["O", 0.8124, 0.4657, 0.9503], ["Hf", 0.2658, 0.5421, 0.7789], ["Hf", 0.1842, 0.573, 0.6371], ["O", 0.5143, 0.4819, 0.6652], ["Ta", 0.6005, 0.3961, 0.6173], ["Hf", 0.8552, 0.1821, 0.7997], ["O", 0.5498, 0.524, 0.8796], ["O", 0.2352, 0.9641, 0.7594], ["O", 0.7687, 0.3393, 0.8134], ["O", 0.7161, 0.7212, 0.4929]]}, "structure_after_r2scan": {"lattice_angstrom": [[10.88, 0.0, 0.0], [0.0, 10.88, 0.0], [0.0, 0.0, 30.49]], "sites_fractional": [["Si", 0.9711, 0.9889, 0.4441], ["Si", 0.2691, 0.2707, 0.4495], ["Si", 0.9873, 0.475, 0.4378], ["Si", 0.2882, 0.7837, 0.4534], ["Si", 0.5117, 0.9783, 0.446], ["Si", 0.7787, 0.2742, 0.4474], ["Si", 0.468, 0.4844, 0.447], ["Si", 0.7688, 0.774, 0.4463], ["Si", 0.1319, 0.3659, 0.3986], ["Si", 0.3859, 0.1263, 0.4076], ["Si", 0.1311, 0.8787, 0.4083], ["Si", 0.3686, 0.6299, 0.4035], ["Si", 0.6237, 0.3788, 0.4065], ["Si", 0.8704, 0.1284, 0.3987], ["Si", 0.628, 0.8659, 0.3974], ["Si", 0.8801, 0.6319, 0.4025], ["Si", 0.001, 0.2477, 0.355], ["Si", 0.2537, 0.005, 0.3604], ["Si", 0.0079, 0.7551, 0.3585], ["Si", 0.2492, 0.5032, 0.3566], ["Si", 0.5032, 0.2513, 0.3591], ["Si", 0.7481, 0.9997, 0.3552], ["Si", 0.497, 0.7441, 0.3559], ["Si", 0.7488, 0.5031, 0.359], ["Si", 0.125, 0.125, 0.3122], ["Si", 0.375, 0.375, 0.3122], ["Si", 0.125, 0.625, 0.3122], ["Si", 0.375, 0.875, 0.3122], ["Si", 0.625, 0.125, 0.3122], ["Si", 0.875, 0.375, 0.3122], ["Si", 0.625, 0.625, 0.3122], ["Si", 0.875, 0.875, 0.3122], ["Si", 0.0, 0.0, 0.2676], ["Si", 0.25, 0.25, 0.2676], ["Si", 0.0, 0.5, 0.2676], ["Si", 0.25, 0.75, 0.2676], ["Si", 0.5, 0.0, 0.2676], ["Si", 0.75, 0.25, 0.2676], ["Si", 0.5, 0.5, 0.2676], ["Si", 0.75, 0.75, 0.2676], ["Si", 0.125, 0.375, 0.223], ["Si", 0.375, 0.125, 0.223], ["Si", 0.125, 0.875, 0.223], ["Si", 0.375, 0.625, 0.223], ["Si", 0.625, 0.375, 0.223], ["Si", 0.875, 0.125, 0.223], ["Si", 0.625, 0.875, 0.223], ["Si", 0.875, 0.625, 0.223], ["Si", 0.0, 0.25, 0.1784], ["Si", 0.25, 0.0, 0.1784], ["Si", 0.0, 0.75, 0.1784], ["Si", 0.25, 0.5, 0.1784], ["Si", 0.5, 0.25, 0.1784], ["Si", 0.75, 0.0, 0.1784], ["Si", 0.5, 0.75, 0.1784], ["Si", 0.75, 0.5, 0.1784], ["Si", 0.125, 0.125, 0.1338], ["Si", 0.375, 0.375, 0.1338], ["Si", 0.125, 0.625, 0.1338], ["Si", 0.375, 0.875, 0.1338], ["Si", 0.625, 0.125, 0.1338], ["Si", 0.875, 0.375, 0.1338], ["Si", 0.625, 0.625, 0.1338], ["Si", 0.875, 0.875, 0.1338], ["Si", 0.9992, 0.0005, 0.0909], ["Si", 0.2495, 0.2482, 0.0903], ["Si", 0.9968, 0.5024, 0.0882], ["Si", 0.2521, 0.7478, 0.0878], ["Si", 0.5034, 0.9957, 0.0871], ["Si", 0.7491, 0.2508, 0.0878], ["Si", 0.5021, 0.5002, 0.0883], ["Si", 0.7443, 0.7528, 0.088], ["Si", 0.1226, 0.372, 0.046], ["Si", 0.3726, 0.1203, 0.0454], ["Si", 0.1231, 0.8772, 0.0464], ["Si", 0.3785, 0.6234, 0.0417], ["Si", 0.6302, 0.3798, 0.0415], ["Si", 0.8733, 0.1196, 0.0449], ["Si", 0.6227, 0.8721, 0.0373], ["Si", 0.8653, 0.625, 0.0437], ["Si", 0.0235, 0.22, 0.0043], ["Si", 0.2278, 0.0163, 0.001], ["Si", 0.9724, 0.7763, 0.0056], ["Si", 0.2698, 0.4706, 0.003], ["Si", 0.4744, 0.2714, 0.0055], ["Si", 0.7749, 0.9824, 0.9957], ["Si", 0.5202, 0.7195, 0.9923], ["Si", 0.7362, 0.5192, 0.9924], ["O", 0.6918, 0.8003, 0.8766], ["O", 0.6658, 0.733, 0.7163], ["O", 0.0136, 0.3276, 0.5597], ["Ta", 0.5571, 0.6643, 0.8472], ["Hf", 0.3967, 0.0946, 0.7399], ["Ta", 0.7072, 0.1192, 0.6954], ["O", 0.5815, 0.5104, 0.5737], ["O", 0.9228, 0.3234, 0.7393], ["Hf", 0.3384, 0.2764, 0.8386], ["O", 0.2536, 0.7438, 0.5034], ["O", 0.7336, 0.0609, 0.8334], ["O", 0.6249, 0.7769, 0.7993], ["Hf", 0.8956, 0.2391, 0.6083], ["Hf", 0.0951, 0.0631, 0.853], ["O", 0.2173, 0.1842, 0.8717], ["O", 0.3432, 0.0155, 0.6818], ["O", 0.8833, 0.3806, 0.458], ["Ta", 0.0823, 0.9948, 0.7341], ["O", 0.1846, 0.4074, 0.6624], ["O", 0.9437, 0.6809, 0.8957], ["O", 0.1286, 0.1227, 0.9889], ["O", 0.2733, 0.4399, 0.8324], ["O", 0.4646, 0.9771, 0.7885], ["O", 0.8716, 0.7495, 0.81], ["Hf", 0.1073, 0.1324, 0.5407], ["O", 0.8544, 0.8962, 0.4637], ["O", 0.5098, 0.3658, 0.7948], ["Hf", 0.3286, 0.8505, 0.9075], ["Hf", 0.5139, 0.3613, 0.7226], ["Hf", 0.9028, 0.3425, 0.908], ["O", 0.4246, 0.6398, 0.8093], ["O", 0.9841, 0.0621, 0.4904], ["O", 0.052, 0.7011, 0.9691], ["O", 0.4517, 0.7672, 0.9477], ["O", 0.5113, 0.5624, 0.4893], ["O", 0.895, 0.6024, 0.7255], ["Hf", 0.0056, 0.7418, 0.6945], ["Ta", 0.039, 0.4889, 0.5415], ["Hf", 0.5958, 0.9421, 0.8324], ["O", 0.7277, 0.0555, 0.9501], ["O", 0.5266, 0.2079, 0.9595], ["O", 0.1778, 0.5371, 0.5703], ["Hf", 0.3277, 0.8242, 0.7979], ["O", 0.6865, 0.5572, 0.8201], ["Hf", 0.7522, 0.6618, 0.7668], ["O", 0.2215, 0.7059, 0.8959], ["O", 0.4836, 0.7974, 0.5529], ["O", 0.3904, 0.7769, 0.7308], ["O", 0.1987, 0.2247, 0.4936], ["O", 0.7534, 0.5168, 0.6443], ["O", 0.1975, 0.7026, 0.7893], ["O", 0.0122, 0.6059, 0.641], ["O", 0.9086, 0.5861, 0.5589], ["Ta", 0.618, 0.1512, 0.9135], ["O", 0.9668, 0.9417, 0.8749], ["O", 0.689, 0.9956, 0.5689], ["O", 0.1938, 0.6786, 0.6908], ["Hf", 0.5926, 0.662, 0.5345], ["O", 0.4857, 0.27, 0.6095], ["O", 0.6882, 0.7417, 0.59], ["O", 0.1197, 0.9026, 0.6809], ["O", 0.3996, 0.8857, 0.4635], ["O", 0.6669, 0.4981, 0.7364], ["O", 0.4725, 0.7627, 0.6508], ["O", 0.3882, 0.2456, 0.693], ["Hf", 0.778, 0.0444, 0.5156], ["O", 0.0322, 0.4624, 0.8939], ["Ta", 0.6207, 0.3838, 0.8407], ["Hf", 0.8159, 0.4383, 0.7022], ["O", 0.8395, 0.1305, 0.6569], ["O", 0.3134, 0.2021, 0.7813], ["O", 0.1089, 0.1564, 0.707], ["O", 0.2685, 0.9599, 0.9536], ["O", 0.3732, 0.3699, 0.9875], ["O", 0.9645, 0.2586, 0.9574], ["Ta", 0.8672, 0.803, 0.8666], ["Ta", 0.0999, 0.6058, 0.9205], ["O", 0.9515, 0.2048, 0.8597], ["O", 0.9525, 0.3577, 0.659], ["O", 0.451, 0.8176, 0.8567], ["O", 0.1464, 0.4275, 0.749], ["O", 0.6753, 0.3028, 0.6831], ["O", 0.2493, 0.7571, 0.6117], ["Hf", 0.3566, 0.1479, 0.6306], ["O", 0.9702, 0.8678, 0.7425], ["O", 0.5288, 0.0212, 0.8889], ["O", 0.7196, 0.2888, 0.8929], ["O", 0.6286, 0.62, 0.9783], ["O", 0.1919, 0.9761, 0.5411], ["O", 0.2046, 0.1713, 0.5988], ["O", 0.3677, 0.3796, 0.4626], ["O", 0.5087, 0.2569, 0.8686], ["Hf", 0.5138, 0.6531, 0.7015], ["O", 0.7405, 0.3089, 0.5931], ["O", 0.8794, 0.7934, 0.6537], ["O", 0.0301, 0.0799, 0.7914], ["O", 0.8036, 0.0814, 0.7443], ["O", 0.617, 0.002, 0.6637], ["O", 0.4086, 0.9831, 0.5993], ["Hf", 0.5805, 0.8984, 0.6064], ["O", 0.404, 0.5138, 0.7343], ["Ta", 0.0806, 0.3278, 0.7053], ["Hf", 0.8344, 0.6567, 0.6151], ["Hf", 0.3017, 0.8433, 0.5566], ["O", 0.7529, 0.2131, 0.4953], ["O", 0.9278, 0.1032, 0.5666], ["Hf", 0.3038, 0.8333, 0.6732], ["O", 0.6154, 0.0087, 0.4828], ["O", 0.0625, 0.5213, 0.4821], ["O", 0.2059, 0.514, 0.9572], ["O", 0.8777, 0.8763, 0.9811], ["O", 0.2362, 0.9274, 0.8505], ["O", 0.5679, 0.1696, 0.7383], ["O", 0.8073, 0.4627, 0.9502], ["Hf", 0.2686, 0.5389, 0.779], ["Hf", 0.1843, 0.5728, 0.6359], ["O", 0.5176, 0.4803, 0.6651], ["Ta", 0.6029, 0.3958, 0.6168], ["Hf", 0.8538, 0.1711, 0.8018], ["O", 0.5468, 0.5154, 0.879], ["O", 0.2344, 0.9581, 0.7587], ["O", 0.7589, 0.3241, 0.8097], ["O", 0.7171, 0.7219, 0.4925]]}, "definitions": "The barrier for holes is the channel's valence edge less the insulator's, and that for electrons is the insulator's conduction edge less the channel's. By our own rule, the glass's valence edge passes over one filled level for every 20 anions, which in oxides usually puts it 0.2 to 0.7 eV under the highest, and with nitrogen can put it further. Its conduction edge passes over up to as many empty levels that are spread over fewer than ten atoms.", "run_times": ["r²SCAN and HSE06 on the channel's crystal in our DFT code (8 atoms): 26 s on 16 vCPUs (Intel Xeon).", "melt, quench and vibrations of the glass with PET-MAD, 6 runs (104 atoms): 1,465 to 3,469 s each on 4 vCPUs (AMD EPYC, Intel Xeon).", "r²SCAN relaxation of the glass in our DFT code, 6 runs (104 atoms): 164 to 480 s each on 16 vCPUs (AMD EPYC).", "levels of the glass in our DFT code, once with HSE06 and twice with dielectric-dependent PBE0, 6 runs (104 atoms): 425 to 805 s each on 16 vCPUs (AMD EPYC, Intel Xeon).", "melt and quench of the insulator on the channel with PET-MAD, 10 runs (211 atoms): 622 to 1,787 s each on 16 vCPUs (AMD EPYC, Intel Xeon).", "r²SCAN relaxation of the stack in our DFT code, 10 runs (211 atoms): 132 to 311 s each on 16 vCPUs (AMD EPYC, Intel Xeon)."]}